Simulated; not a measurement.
{"formula": "Cu3CdTi4O12", "space_group": "Im-3", "property": "the electronic and static permittivities, Born charges and optical vibrations at Γ", "method": {"name": "the dielectric response, starting from the crystal as relaxed in r²SCAN0", "program": "our DFT code", "run_in": "r²SCAN, with HSE06's ε∞", "as_run": ["A magnet's response isn't set up here in r²SCAN0, so the crystal was relaxed again in r²SCAN. Its cell is then 1.9% larger, and its gap on the k-mesh is 1.29 eV."], "in_general": "Perturbation theory gives the electronic permittivity and, except in most magnets, the Born charges. Where it can't take the ground state's functional, another stands in. Harmonic vibrations give the ions' part. Against measurements, r²SCAN's electronic permittivity was typically 5% off (HSE06's 2%), at worst 31% high or 66% low, and the top frequency 3%. Across 120 crystals, r²SCAN's static permittivity was typically 4% off below 20, and 21% above. Our DFT code gives the electrons' response and force constants. A repeat uses VASP. Our own scripts take slopes where runs give only forces or Berry phases, impose symmetry and sum rules, find the modes, and apply Gonze and Lee's formulas.", "caveats": ["Our DFT code calculated the vibrations at Γ and the Born charges in r²SCAN, from the forces and the Berry phases with atoms moved, for the relaxed crystal, in its magnetic order. Perturbation theory here doesn't take that functional with spin, so the electronic permittivity is HSE06's, on the same structure. In our tests HSE06's electronic permittivity was 5% below the measured one in MnO, and 7 to 25% below PBEsol+U's in four oxides."]}, "notes": ["A magnet's response isn't set up here in r²SCAN0, so the crystal was relaxed again in r²SCAN. Its cell is then 1.9% larger, and its gap on the k-mesh is 1.29 eV.", "Our DFT code calculated the vibrations at Γ and the Born charges in r²SCAN, from the forces and the Berry phases with atoms moved, for the relaxed crystal, in its magnetic order. Perturbation theory here doesn't take that functional with spin, so the electronic permittivity is HSE06's, on the same structure. In our tests HSE06's electronic permittivity was 5% below the measured one in MnO, and 7 to 25% below PBEsol+U's in four oxides."], "values": {"electronic_permittivity": "6.01 (in HSE06, on the structure from r²SCAN)", "static_permittivity": 230.0, "refractive_index": "2.451 (in HSE06, on the structure from r²SCAN)", "birefringence": "0 (in HSE06, on the structure from r²SCAN)", "lowest_optical_vibration_at_Γ_in_cm⁻¹": "58 (in r²SCAN)", "highest_vibration_at_Γ_without_the_longitudinal_shift_in_cm⁻¹": "728 (in r²SCAN)", "highest_vibration_at_Γ_with_the_longitudinal_shift_in_cm⁻¹": 778}, "structure": {"cell": {"a": 7.338}, "sites": [["Cu", "6b", 0, 0.5, 0.5], ["Cd", "2a", 0, 0, 0], ["Ti", "8c", 0.25, 0.25, 0.25], ["O", "24g", 0, 0.18, 0.3038]], "relaxed_in": "r²SCAN0", "starting_structure": "a measured one from the Crystallography Open Database"}, "notes_on_the_results": {"notes": ["Electronic permittivity ε∞, with the ions held: 6.01. Well below the gap and above the vibrations, the mean gives a refractive index of 2.451.", "Born charges in e, as means over directions: Cu +1.96 (principal values +1.20, +2.25 and +2.44), Cd +2.70, Ti +6.91, O −3.02 (principal values −5.03, −2.36 and −1.66).", "Static permittivity, with the ions free and the cell held: 230. Of the 224 that the ions add to the mean, 136 comes from the vibration at 58 cm⁻¹ (kinetic energy 60% Cd, 16% O, 13% Cu and 10% Ti) and 57.4 from that at 113 cm⁻¹ (51% Ti, 24% Cu and 15% Cd). The polar vibrations' mean frequency, weighted by what each adds and taken over inverse squares, is 70 cm⁻¹.", "Optical vibrations at Γ, without the longitudinal shift, run from 58 to 728 cm⁻¹, and number 57. The lowest one's kinetic energy is 60% Cd, 16% O, 13% Cu and 10% Ti, and the highest one's 100% O. With the field that a long polar wave brings, the highest frequency in any direction is 778 cm⁻¹, and that vibration's kinetic energy is 71% O and 26% Ti.", "For comparison, the crystal was relaxed again and calculated wholly in PBEsol, with a U of 7 eV on Cu. Its volume there is 0.4% smaller. That gives a mean electronic permittivity of 8.11 and a static one of 258, with the lowest vibration at 54 cm⁻¹."]}, "run_times": {"this_calculation": ["Our DFT code, r²SCAN single point (40 atoms, 3×3×3 k-mesh, spin-polarised): 38 s on 4 vCPUs (Intel Xeon).", "Our DFT code, r²SCAN single point (40 atoms, 5×5×5 k-mesh, spin-polarised): 11 s on 16 vCPUs (AMD EPYC).", "Our DFT code, r²SCAN relaxation (40 atoms, 3×3×3 k-mesh, spin-polarised, 5 steps): 10 s on 16 vCPUs (AMD EPYC).", "Our DFT code, r²SCAN single point with band energies, 2 runs (40 atoms, 5×5×5 k-mesh, spin-polarised): 14 s (bands at 10 k-points) and 15 s (bands at 17 k-points) on 16 vCPUs (AMD EPYC).", "Our DFT code, r²SCAN finite-difference Γ-point phonons with their ground state, 2 runs (40 atoms, spin-polarised): 13 min (54 k-points) and 97 min (250 k-points) on 16 vCPUs.", "Our DFT code, r²SCAN single point with Berry-phase polarisation, 9 runs (40 atoms, 5×5×5 k-mesh, spin-polarised): 96 s to 9.0 min each on 16 vCPUs, summing to 53 min.", "Our DFT code, HSE06 single point (40 atoms, 3×3×3 k-mesh, spin-polarised): 1.7 min on 16 vCPUs (Intel Xeon).", "Our DFT code, HSE06 DFPT permittivity and Born charges with their ground state (40 atoms, 3×3×3 k-mesh, spin-polarised): 8.9 min on 32 vCPUs (AMD EPYC).", "Our DFT code, PBEsol+U single point, 2 runs (40 atoms, 3×3×3 k-mesh, spin-polarised): 19 to 34 s each on 4 vCPUs (Intel Xeon).", "Our DFT code, PBEsol+U single point (40 atoms, 5×5×5 k-mesh, spin-polarised): 16 s on 16 vCPUs (AMD EPYC).", "Our DFT code, PBEsol+U search for the lowest filling of the orbitals (40 atoms, 2×2×2 k-mesh, spin-polarised, light settings): 66 s on 4 vCPUs (Intel Xeon).", "Our DFT code, PBEsol+U relaxation (40 atoms, 3×3×3 k-mesh, spin-polarised, 5 steps): 10 s on 16 vCPUs (Intel Xeon).", "Our DFT code, PBEsol+U single point with band energies, 2 runs (40 atoms, 5×5×5 k-mesh, spin-polarised): 15 s (bands at 6 k-points) and 21 s (bands at 17 k-points) on 16 vCPUs.", "Our DFT code, PBEsol+U DFPT Γ-point phonons, permittivity and Born charges with their ground state (40 atoms, 54 k-points, 96-point k-mesh for the field's response in a reduced basis, spin-polarised): 35 min on 32 vCPUs (Intel Xeon).", "Together these used 68 vCPU-hours."]}}